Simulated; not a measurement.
{"formula": "MnAl2Te4", "space_group": "I-4", "property": "magnetocrystalline anisotropy and orbital moments", "method": {"name": "r²SCAN with spin–orbit coupling, in the projected form, by second variation", "program": "dft", "known_error": "On insulators with first-row d³ or high-spin d⁵ ions in our tests, it missed the measured anisotropy by up to 0.35 meV per magnetic atom. On eight of those in the DFT code, second variation missed by up to 0.13 meV, which was half of that crystal's measured value, and gave the wrong sign for one with a tiny anisotropy. r²SCAN has no unique form for spins that can tilt. On 60 random magnets with small cells, in the DFT code but with older PAW data and coarser k-meshes, the spin–orbit part in its multicollinear form, which we trust less, differed from the projected form's by a median of 21%, and had the other sign for 6. In the projected form, second variation came within 10% of self-consistent runs for 56 of the 58 of those that had both."}, "notes": ["These values belong to the calculated collinear order, which may well not be the real one, and another order would have others.", "In the calculated order, spins are opposed in half of the Mn–Mn pairs at 6.11 Å and in half at 7.31 Å. The real crystal's pattern can be another.", "The anisotropy is for 0 K, and includes the dipolar energy. We haven't tested the orbital moments against measurements.", "The remaining notes are on the crystal's structure and ground state.", "Without a U, the gap in r²SCAN+rVV10 of a compound with moments on an open d shell can be several times too narrow.", "With spin–orbit coupling a gap in r²SCAN+rVV10 is usually too narrow, so it needn't be nearer the real one than the gap without.", "r²SCAN+rVV10 can choose the wrong magnetic order, or give one to a crystal that really has none."], "values": {"anisotropy_constant_MJ_per_m3": 0.058, "anisotropy_energy_meV_per_magnetic_atom": 0.08, "easy_axis": "[0.07 0.31 1]", "hard_axis": "[−0.94 1 −0.06]", "direction_is_clear_of_the_known_error": false, "orbital_moments_μB": {"spins along [0.07 0.31 1]": {"Mn": 0.027}, "spins along [1 0.91 −0.09]": {"Mn": 0.023}}}, "structure": {"cell": {"a": 6.11, "c": 11.792}, "sites": [["Mn", "2a", 0, 0, 0], ["Al", "2b", 0, 0, 0.5], ["Al", "2c", 0, 0.5, 0.25], ["Te", "8g", 0.2322, 0.2529, 0.6342]], "relaxed_in": "r²SCAN+rVV10", "starting_structure": "a calculated one from the Alexandria database"}, "ground_state": {"method": "r²SCAN+rVV10", "program": "dft", "energy_above_hull_meV_per_atom": 0, "magnetic_order": "antiferromagnetic"}, "notes_on_the_results": {"notes": ["Spin–orbit coupling is added to the collinear state by second variation. In r²SCAN the spin moments within atomic spheres are Mn ±4.38 μB. Without spin–orbit coupling, and on a rough k-mesh, the gap is about 1.9 eV.", "The easiest direction comes out as [0.07 0.31 1]. Spins along [1 0.91 −0.09] cost 0.080 meV per magnetic atom more, and along [−0.94 1 −0.06], the hardest, 0.156. The barrier between the first two is K = 0.058 MJ/m³, to within about 0.001 from the k-points and their smearing. In our tests on insulators semilocal functionals have missed by as much as this K, so which direction is easiest is in some doubt. The order has less symmetry than the crystal, and this is for the domain whose spins are reversed by the shortest step along b and kept by that along a.", "In meV per magnetic atom, the energy along [1 0.91 −0.09] less that along [0.07 0.31 1] is made of +0.074 from spin–orbit coupling in second variation and +0.006 from the dipolar fields between the atoms (without a sample's shape). Half the change in each element's spin–orbit energy is Mn +0.064, Al +0.000, Te +0.011. That splits what two elements cause together equally between them, and would add up to the first part if second order were exact.", "Orbital moments are means over a site's atoms, projected on orthogonalised (Löwdin) atomic orbitals, in second variation, and positive where parallel to the atom's spin.", "The dipolar part is summed over the spin density of the run without spin–orbit coupling. It leaves out each atom's field on itself, taking an atom to be all the points that lie nearest to it. With touching spheres as the atoms, it would be +0.007 meV per magnetic atom, in place of +0.006.", "In its projected form, r²SCAN sees the spin density only along the direction that is being tested, so a tilt of the spins away from that direction has no exchange field.", "The finest k-mesh has 192 points, with a smearing of 0.05 eV. The directions are compared by their free energies at that smearing. The PAW data and the cutoff, of 528 eV, are the defaults of the DFT code."]}, "run_times": {"this_property": ["r²SCAN single point (14 atoms, 24 k-points, spin-polarised): 20 s on 4 vCPUs (Intel Xeon).", "NumPy and SciPy, dipolar sum over the spin density: 7 s on 4 vCPUs (Intel Xeon).", "r²SCAN single point with force-theorem magnetic anisotropy, continued from the converged state, 2 runs (14 atoms, 24 k-points, spin-polarised): 66 s and 4.5 min (192-point k-mesh for the non-self-consistent bands) on 4 vCPUs (Intel Xeon).", "Together these used 24 vCPU-minutes."]}}